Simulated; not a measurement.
{"formula": "Fr3RbF4", "space_group": "Cmmm", "property": "electric field gradients and quadrupole couplings", "method": {"name": "r²SCAN", "program": "dft", "known_error": "In our tests on 74 crystals, 83 quadrupole couplings of various elements lay typically 10% from the measured ones, and within 25% four times in five, though small ones can be far off."}, "notes": ["The gradients are for atoms at rest. Vzz is the tensor's principal value of largest size. A coupling is the size of eQVzz/h, for the isotope's tabulated quadrupole moment Q (Stone, IAEA, INDC(NDS)-0833, 2021). A site's number counts its element's sites in the structure's order.", "We haven't compared a gradient at Fr1 and Fr2 with measurement, so the known error doesn't cover it.", "The values leave out spin–orbit coupling.", "The remaining notes are on the crystal's structure and ground state.", "Nearly all the compounds of Fr from which the hull is built are copies of like elements' compounds, so a missing competing phase is likelier than usual.", "The gap of a halide in r²SCAN is typically 25 to 35% too narrow, by our tests.", "With spin–orbit coupling a gap in r²SCAN is usually too narrow, so it needn't be nearer the real one than the gap without."], "caution": "Some of these results are doubtful; see the notes after them.", "structure": {"cell": {"a": 8.552, "b": 12.079, "c": 4.274}, "sites": [["Fr", "2a", 0, 0, 0], ["Fr", "4f", 0.25, 0.25, 0.5], ["Rb", "2b", 0.5, 0, 0], ["F", "4h", 0.2644, 0, 0.5], ["F", "4i", 0, 0.2588, 0]], "relaxed_in": "r²SCAN", "starting_structure": "a guess, made by putting other elements into another crystal's structure, with its cell estimated from like compounds, by learned potentials and a fit to DFT's volumes"}, "values": {"sites": {"Fr1": {"Vzz_1e21_V_per_m2": -5.62, "asymmetry": 0.83}, "Fr2": {"Vzz_1e21_V_per_m2": -9.48, "asymmetry": 1.0}, "Rb": {"Vzz_1e21_V_per_m2": 1.5, "asymmetry": 0.42, "Vzz_axis": "along a", "isotope": "87Rb", "quadrupole_coupling_size_MHz": 4.85, "highest_NQR_line_MHz": 2.49}, "F1": {"Vzz_1e21_V_per_m2": -0.89, "asymmetry": 0.08}, "F2": {"Vzz_1e21_V_per_m2": 0.88, "asymmetry": 0.04}}}, "ground_state": {"method": "r²SCAN", "program": "dft", "energy_above_hull_meV_per_atom": 14, "magnetic_order": "none"}, "notes_on_the_results": {"notes": ["Where the asymmetry is near 1, Vzz's sign and axis say little."]}, "run_times": {"this_property": ["r²SCAN single point with electric field gradients (8 atoms, 180 k-points): 9 s on 4 vCPUs (AMD EPYC)."]}}